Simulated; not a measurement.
{"formula": "BaMg10Au2", "space_group": "Fmmm", "property": "plasma frequency and Fermi velocity", "method": {"name": "r²SCAN", "program": "The DFT code and BoltzTraP2 26.3.1", "known_error": "In our tests on 28 metals, its plasma frequencies missed the measured ones by 13% in the median and were mostly too high, most of all in the magnets Fe and FeSn, at 1.7 and 2.6 times the measured."}, "notes": ["BoltzTraP2 interpolated the bands from 15593 irreducible k-points. The sums over the Fermi surface are at 300 K, without spin–orbit coupling. The plasma frequency is Drude's, unscreened. All electrons are taken to have one mean free path λ, which isn't calculated. Correlations that make electrons heavier are left out."], "structure": {"cell": {"a": 5.785, "b": 14.207, "c": 14.76}, "sites": [["Ba", "4a", 0, 0, 0], ["Mg", "8e", 0.25, 0.25, 0], ["Mg", "16m", 0, 0.1064, 0.3805], ["Mg", "16m", 0, 0.1669, 0.1825], ["Au", "8d", 0.25, 0, 0.25]], "relaxed_in": "r²SCAN", "starting_structure": "a calculated one from the Alexandria database"}, "values": {"plasma_frequency_eV": 4.4, "rms_fermi_velocity_1e5_m_per_s": 5.96, "resistivity_times_mean_free_path_1e-16_ohm_m2": 16.7, "lowest_plasma_frequency_eV": 3.66, "highest_plasma_frequency_eV": 4.86, "resistivity_times_mean_free_path_along_best_axis_1e-16_ohm_m2": 14.6, "resistivity_times_mean_free_path_along_worst_axis_1e-16_ohm_m2": 22.5}, "ground_state": {"method": "r²SCAN", "program": "dft", "energy_above_hull_meV_per_atom": 79, "magnetic_order": "none"}, "notes_on_the_results": {"notes": ["The plasma frequency is 4.86 eV along a, 4.60 along b and 3.66 along c, with a root mean square of 4.40. On their own k-mesh, these sums have 0.49 states per eV and atom at the Fermi level.", "The resistivity times λ is 14.6 × 10⁻¹⁶ Ω m² along b, 14.9 along a and 22.5 along c, with a harmonic mean of 16.7."]}, "run_times": {"this_property": ["r²SCAN single point with band energies, 26 runs (13 atoms, 160 k-points): from 8 s (bands at 57 k-points) to 2.0 min (bands at 1,559 k-points) on 16 vCPUs, summing to 23 min.", "BoltzTraP2, band interpolation and Boltzmann transport, 5 runs (13 atoms, 8 bands): from 4 s (57 irreducible k-points) to 28 s (2,178 irreducible k-points) on 4 vCPUs (AMD EPYC), summing to 52 s.", "BoltzTraP2, band interpolation and Boltzmann transport, 2 runs (13 atoms, 8 bands): 2.1 min (6,141 irreducible k-points) and 19 min (15,593 irreducible k-points) on 32 vCPUs (AMD EPYC).", "Together these used 18 vCPU-hours."]}}